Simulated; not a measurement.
{"formula": "SrS2", "space_group": "I4/mcm", "property": "refractive index and optical absorption", "method": {"name": "r²SCAN by independent particles, moved to HSE06's gap, without excitons, local fields, phonons or spin–orbit coupling", "program": "our DFT code", "known_error": "In our tests on 54 crystals with direct gaps over 1.2 eV, it missed the refractive index measured below the gap by 3% on average, while Abbe numbers were about a quarter too high, and absorption near the edge was often only half the measured."}, "notes": ["Local fields, which are strong in a molecule or a molecular ion, would lower the index most along its bonds, and can halve the birefringence.", "The onsets share the error of HSE06's gap. In our tests on 150 semiconductors to which it gave 1 to 4 eV, HSE06 missed the measured gap by 0.3 eV on average, and was up to about 1 eV too narrow in ionic ones.", "The remaining notes are on the crystal's structure and ground state.", "The measured crystal that matches it was made under high pressure, and may be only metastable at normal pressure.", "The gap in r²SCAN is typically 20 to 30% too narrow, by our tests."], "caution": "Some of these results are doubtful; see the notes after them.", "values": {"refractive_index_at_long_wavelengths": 2.23, "electronic_permittivity": 4.99, "refractive_index_at_589_nm": 2.33, "refractive_index_at_589_nm_by_polarisation": {"across c": 2.42, "along c": 2.14}, "birefringence_at_long_wavelengths": 0.246, "birefringence_at_589_nm": 0.283, "abbe_number": null, "onset_of_direct_absorption_at_1_per_μm_eV": 3.14, "onset_above_band_gap_eV": 0.79, "onset_of_direct_absorption_at_10_per_μm_eV": 3.76, "direct_absorption_at_589_nm_per_μm": 0, "efficiency_of_an_ideal_solar_cell_0.5_μm_thick_by_direct_absorption_percent": 2.3}, "structure": {"cell": {"a": 6.128, "c": 7.682}, "sites": [["Sr", "4a", 0, 0, 0.25], ["S", "8h", 0.1219, 0.6219, 0]], "relaxed_in": "r²SCAN", "starting_structure": "a measured one from the Crystallography Open Database"}, "ground_state": {"method": "r²SCAN", "program": "our DFT code", "energy_above_hull_meV_per_atom": 22, "magnetic_order": "none"}, "notes_on_the_results": {"notes": ["Every transition is moved up by 0.58 eV, which makes the least direct gap 3.04 eV, as in HSE06. The band gap in HSE06 is 2.35 eV, and without phonons nothing is absorbed between the two.", "The transition across r²SCAN's least direct gap, at Γ, is forbidden or nearly so: its Kane energy 2|p|²/m is under 0.01 eV. The first transition at that point whose mean Kane energy is 1 eV or more lies 2.69 eV higher.", "Some polarisation reaches 1 per μm at 3.10 eV, and at 3.46 eV all of them do, a spread of 0.36 eV. By axis, it is first reached at 3.10 eV across c and 3.46 eV along c.", "Up to 10 eV, the mean ε₂, smoothed, has peaks of 12 at 5.8 eV and 8.9 at 8.2 eV.", "The mean index rises by 0.0802 from 656 to 486 nm, for an Abbe number of 16.6, which doesn't count, since the crystal absorbs at or near those wavelengths.", "Sunlight (AM1.5G) offers 8.2 mA/cm² above the band gap of 2.35 eV, of which a film 500 nm thick on a mirror, with no reflection at its front, absorbs 1.2. With only the radiative loss of a perfect absorber with that gap, a film's efficiency would be 2.3%. That counts only direct absorption. With so indirect a gap a real film also absorbs with a phonon's help, as silicon does, and could be far more efficient.", "The remaining notes are on the crystal's structure and ground state.", "Only estimates put some other structures of this formula higher, so one may still be lower. They rest partly on a stored DFT result in ABINIT's r²SCAN, shifted by a fit to the scale of our DFT code's r²SCAN, and partly on a structure that a learned potential relaxed, and DFT didn't."]}, "run_times": {"this_property": ["Our DFT code, HSE06 single point with band energies (6 atoms, 75 k-points, bands at 4 k-points): 28 s on 16 vCPUs (Intel Xeon).", "Our DFT code, r²SCAN single point with independent-particle optics, 2 runs (6 atoms, 5×5×5 k-mesh): 5 s (1 k-point for the optics, 21 empty bands) and 45 s (38 empty bands) on 4 vCPUs (Intel Xeon).", "Together these used 11 vCPU-minutes."]}}